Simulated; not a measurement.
{"formula": "MnGeCl4", "space_group": "C2/m", "property": "refractive index and optical absorption", "method": {"name": "r²SCAN+U+rVV10 by independent particles, moved to HSE06's gap, without excitons, local fields, phonons or spin–orbit coupling", "program": "dft", "known_error": "We have no test on magnets, and in our tests on 54 other crystals with direct gaps over 1.2 eV, it missed the refractive index measured below the gap by 3% on average."}, "notes": ["In a magnet one shift for all transitions is crude, and those within an ion's own shell, which colour many such crystals, are missing. Local fields would lower the index and the absorption most for light polarised perpendicular to its layers. In our tests on four layered semiconductors, that index less the one within the layers was 0.2 to 0.6 too high, so a large birefringence may be half the real one, and a small one many times too small or of the wrong sign.", "The onsets share the error of HSE06's gap. We have no test on such salts of divalent manganese, and in our tests on ten ionic halides without moments, to which it gave 4 to 6 eV, HSE06 was 1.1 to 2.6 eV narrower than the measured band gap.", "The remaining notes are on the crystal's structure and ground state.", "In our tests on five chlorides and bromides, the gap in r²SCAN with a U was up to 1.5 eV too narrow.", "r²SCAN+U+rVV10 can choose the wrong magnetic order, or give one to a crystal that really has none."], "caution": "The crystal's structure or ground state is in some doubt; see the notes after the results.", "structure": {"cell": {"a": 11.806, "b": 3.766, "c": 6.627, "beta": 100.91}, "sites": [["Mn", "2a", 0, 0, 0], ["Ge", "2d", 0, 0.5, 0.5], ["Cl", "4i", 0.1245, 0, 0.3587], ["Cl", "4i", 0.38, 0, 0.1156]], "relaxed_in": "r²SCAN+U+rVV10 (U = 1.7 eV on Mn)", "starting_structure": "a calculated one from the Alexandria database"}, "values": {"refractive_index_at_long_wavelengths": 2.04, "electronic_permittivity": 4.14, "refractive_index_at_589_nm": 2.1, "refractive_index_at_589_nm_by_polarisation": {"nearly perpendicular to the bc plane": 2.03, "along b": 2.12, "at 4° from c": 2.16}, "birefringence_at_long_wavelengths": 0.118, "birefringence_at_589_nm": 0.133, "abbe_number": 21, "onset_of_direct_absorption_at_1_per_μm_eV": 4.49, "onset_above_band_gap_eV": 0.45, "onset_of_direct_absorption_at_10_per_μm_eV": 4.6, "direct_absorption_at_589_nm_per_μm": 0, "efficiency_of_an_ideal_solar_cell_0.5_μm_thick_by_direct_absorption_percent": 0.0}, "ground_state": {"method": "r²SCAN+U+rVV10", "program": "dft", "energy_above_hull_meV_per_atom": 48, "magnetic_order": "antiferromagnetic", "kind_of_order_is_decided_in_this_method": false}, "notes_on_the_results": {"notes": ["Every transition is moved up by 0.66 eV, which makes the least direct gap 4.07 eV, as in HSE06. The band gap in HSE06 is 4.04 eV, and without phonons nothing is absorbed between the two.", "The transition across r²SCAN+U+rVV10's least direct gap is forbidden or nearly so: its Kane energy 2|p|²/m is under 0.01 eV. The first transition at that point whose mean Kane energy is 1 eV or more lies 0.44 eV higher.", "Direct absorption that is under 1 per μm, but can still matter in a thick piece, begins at the least direct gap of 4.07 eV.", "Some polarisation reaches 1 per μm at 4.46 eV, and at 4.63 eV all of them do, a spread of 0.17 eV. The first polarisation lies at 7° from a and the last along b, 90° apart.", "Up to 11 eV, the mean ε₂, smoothed by 0.1 eV, has peaks of 6.0 at 5.3 eV, 7.0 at 7.2 eV and 3.5 at 9.5 eV.", "The remaining notes are on the crystal's structure and ground state.", "The magnetic order is undecided, since the lowest states are too close to rank with confidence.", "The gap depends on the order: in r²SCAN+U+rVV10 and on the same k-points, another state, with a net moment of 5.0 μB per formula unit, has a gap that is 0.07 eV narrower."]}, "run_times": {"this_property": ["HSE06 single point with band energies (12 atoms, 25 k-points, bands at 7 k-points, spin-polarised): 35 s on 16 vCPUs (AMD EPYC).", "r²SCAN+U+rVV10 single point with independent-particle optics (12 atoms, 144 k-points, 121 bands, k·p interpolation between the k-points, spin-polarised): 98 s on 16 vCPUs (Intel Xeon).", "r²SCAN+U+rVV10 single point with independent-particle optics (12 atoms, 144 k-points, 1 k-point for the optics, 35 empty bands, spin-polarised): 53 s on 16 vCPUs (Intel Xeon).", "Together these used 50 vCPU-minutes."]}}